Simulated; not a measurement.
{"formula": "Bi6US12", "space_group": "R-3", "property": "orbital make-up of the electronic states", "method": {"name": "r²SCAN+rVV10, with Löwdin's projections of the states", "program": "our DFT code", "known_error": "In our tests on 61 crystals, our DFT code and VASP agreed within 0.05 eV on a centre and 1 point on a share nine times in ten, but another choice of orbitals often changes a share by 10 to 60% of itself, and typically moves a centre by 0.1 eV, or by 0.3 for an early metal's d and 0.7 for a metal's p."}, "notes": ["Our DFT code projects the states on free atoms' orbitals, made orthogonal by Löwdin's method, and our own script averages over energy, so counts and shares are approximate.", "A shell's centre is the mean energy of the middle 80% of its filled states, over all its element's atoms, and its marks are the means around their 10% and 90% points. Its count includes its share of the bonds, so a formally empty shell has one too.", "Energies are from the valence-band top, and states are counted down to −12 eV, or −17 for Bi 6s, Bi 6p, U 6d and S 3p. A shell may have gaps between its marks, so its centre is a mean and needn't be a level. Weight in a distant band can pull a mark far out, and the centre too.", "In reality the 5f states of U are much changed by spin–orbit coupling and by correlation, which are left out, so their figures are only a rough guide.", "The shares of the highest filled and the lowest empty state are means over any states that are degenerate with them. Those within 0.3 eV can differ, since a flatter band nearby can outweigh that state.", "The rest of the states lies in shells that aren't named, such as most elements' outer s, or in no orbital, as between the atoms. Most metals' empty p shells aren't projected on, so their neighbours' counts and shares take in part of that weight.", "The d shell of U is wide enough to take in part of the neighbours' states, so its weight in the filled states can be too high.", "These states are calculated without spin–orbit coupling, which would split Bi 6p.", "The remaining notes are on the crystal's structure and ground state.", "Without spin–orbit coupling, the gap in r²SCAN+rVV10 of a compound of Pb, Bi or Po can be far wider than the real one, as it is in PbTe and Bi₂Te₃.", "With spin–orbit coupling a gap in r²SCAN+rVV10 is usually too narrow, so it needn't be nearer the real one than the gap without."], "values": {"filled_shells": {"Bi 6s": {"electrons_per_atom": 2.0, "centre_eV": -9.79, "lower_mark_eV": -13.3, "upper_mark_eV": -2.9}, "Bi 6p": {"electrons_per_atom": 2.1, "centre_eV": null, "lower_mark_eV": null, "upper_mark_eV": -1.7}, "U 6d": {"electrons_per_atom": 2.9, "centre_eV": null, "lower_mark_eV": null, "upper_mark_eV": -1.2}, "U 5f": {"electrons_per_atom": 2.8, "centre_eV": -1.05, "lower_mark_eV": -2.5, "upper_mark_eV": -0.3}, "S 3p": {"electrons_per_atom": 4.6, "centre_eV": -1.92, "lower_mark_eV": -4.4, "upper_mark_eV": -0.3}}, "shares_within_0.3_eV_of_the_valence_band_top_percent": {"S 3p": 84, "Bi 6s": 6, "U 5f": 6, "Bi 6p": 2, "U 6d": 1, "the rest": 2}, "shares_within_0.3_eV_of_the_conduction_band_bottom_percent": {"U 5f": 89, "Bi 6p": 5, "S 3p": 5, "the rest": 2}, "shares_of_the_highest_filled_state_percent": {"S 3p": 86, "Bi 6s": 7, "Bi 6p": 2, "U 6d": 2, "U 5f": 1, "the rest": 2}, "shares_of_the_lowest_empty_state_percent": {"U 5f": 97, "Bi 6p": 2, "S 3p": 1, "the rest": 1}}, "structure": {"cell": {"a": 12.247, "c": 11.308}, "sites": [["Bi", "18f", 0.0405, 0.2579, 0.6358], ["U", "3a", 0, 0, 0], ["S", "18f", 0.0331, 0.2121, 0.3891], ["S", "18f", 0.0389, 0.1916, 0.8775]], "relaxed_in": "r²SCAN+rVV10", "starting_structure": "a calculated one from the Alexandria database"}, "ground_state": {"method": "r²SCAN+rVV10", "program": "our DFT code", "energy_above_hull_meV_per_atom": 105, "magnetic_order": "none"}, "notes_on_the_results": {"notes": ["Part of Bi 6p lies far down, among the s bands, which pull its lower mark down to −11.9 eV, and can pull its centre too, which comes out at −4.19 eV, so neither is given as a value.", "Part of U 6d lies far down, among the s bands, which pull its lower mark down to −12.1 eV, and can pull its centre too, which comes out at −4.41 eV, so neither is given as a value."]}, "run_times": {"this_property": ["Our DFT code, r²SCAN+rVV10 single point with density of states (19 atoms, 4×4×4 k-mesh, 7×7×7 k-mesh for the density of states): 33 s on 16 vCPUs (Intel Xeon)."]}}